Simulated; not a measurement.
{"formula": "Na4(SeO4)2·3H2O", "space_group": "Fdd2", "property": "relaxed structure and formation energy", "method": {"name": "r²SCAN", "program": "dft", "known_error": "On oxides and halides in our tests, it missed measured formation enthalpies by 0.07 eV per atom and volumes by 1% on average. Its competing phases and elements may have used any of our builds. Put on one zero, their energies agreed within 0.13 meV per atom in nine of ten, but about one magnetic run in fifty ended in another state."}, "notes": ["The hull is built from a list of measured and predicted phases of these elements, in the same method. Most of those were relaxed by a learned potential and then loosely by DFT, which in a few left the potential's cell as it was.", "The formation energy leaves out zero-point energy, which matters with so much hydrogen.", "A label such as Na1 counts that element's sites, in the structure's order.", "The formation energy is relative to bcc Na, H₂ molecules, trigonal Se and O₂ molecules.", "Our list of phases has no other structure of this formula, so none was compared.", "The gap in r²SCAN is typically 20 to 30% too narrow, by our tests."], "values": {"formation_energy_eV_per_atom": -1.316, "energy_above_hull_meV_per_atom": 0, "cohesive_energy_eV_per_atom": 3.69, "band_gap_eV": 4.66, "gap_is_direct": true, "least_direct_gap_eV": 4.66, "density_g_per_cm3": 2.81, "volume_Å3_per_atom": 11.09, "magnetic_order": "none", "dimensions_of_bonding": 3, "is_polar": true, "nearest_neighbours_Å": {"H–O": 0.97, "Se–O": 1.64, "Na–O": 2.29}, "neighbours": {"Na1": "5 O at 2.29 to 2.40 Å [distorted NaO₅ square pyramid; 1 more O at 3.13 Å]", "Na2": "7 O at 2.37 to 2.86 Å", "H1": "1 O at 0.99 Å, facing 1 O at 1.71 Å (O–H···O 168°)", "H2 and H3": "1 O at 0.97 to 0.98 Å, facing 1 O at 1.90 to 1.92 Å (O–H···O 168 to 169°)", "Se": "4 O (2 at 1.64 and 2 at 1.65 Å) [SeO₄ tetrahedron]", "O1 and O5": "2 H at 0.97 to 0.99 Å (104° apart) and 2 Na at 2.35 to 2.45 Å (Na–O–Na 91 to 99°)", "O2, O3 and O6": "1 Se at 1.64 to 1.65 Å and 2 Na at 2.37 to 2.59 Å", "O4": "1 Se at 1.64 Å and 3 Na (1 at 2.29, 1 at 2.32 and 1 at 2.86 Å)"}, "shortest_distances_of_other_pairs_Å": {"Na–Na": 3.45}, "lowest_mixture_of_other_formulas": [{"formula": "Na2SeO4", "space_group": "Fddd", "share_of_atoms": 0.609, "formation_energy_eV_per_atom": -1.49, "structure_is_from": "the Materials Project"}, {"formula": "H2O", "space_group": "Cmc2_1", "share_of_atoms": 0.391, "formation_energy_eV_per_atom": -1.045, "structure_is_from": "the Materials Project"}], "energy_above_that_mixture_meV_per_atom": -1}, "measured": ["Measured at 100 K: a = 8.630 Å, b = 35.206 Å and c = 6.753 Å (Weil and Bonneau, Acta Crystallographica E, 2014; COD 2239796). The relaxed volume is 0.6% smaller. In the measured cell, the relaxed fractional coordinates put every atom but H within 0.03 Å of its measured place, and every H within 0.21 Å. A measured place of H is often rough, above all where it was found with X-rays, which hardly see H and put it too near the atom that it is bonded to.", "Measured: volume 11.15 Å³/atom (100 K, diffraction)."], "structure": {"cell": {"a": 8.61, "b": 35.125, "c": 6.745}, "sites": [["Na", "16b", 0.043, 0.2465, 0], ["Na", "16b", 0.0936, 0.3451, 0.8045], ["H", "16b", 0.0242, 0.0213, 0.4328], ["H", "16b", 0.0607, 0.1648, 0.7311], ["H", "16b", 0.0717, 0.1352, 0.8985], ["Se", "16b", 0.0109, 0.0619, 0.0634], ["O", "8a", 0, 0, 0.5228], ["O", "16b", 0.061, 0.3948, 0.5605], ["O", "16b", 0.1044, 0.0537, 0.2734], ["O", "16b", 0.1156, 0.2181, 0.2917], ["O", "16b", 0.1172, 0.3972, 0.0436], ["O", "16b", 0.1127, 0.3067, 0.1309]], "relaxed_in": "r²SCAN", "before_relaxation": {"source": "a measured one from the Crystallography Open Database", "space_group": "Fdd2", "cell": {"a": 8.63, "b": 35.206, "c": 6.753}, "sites": [["Na", "16b", 0.0433, 0.2466, 0], ["Na", "16b", 0.0927, 0.345, 0.8014], ["H", "16b", 0.018, 0.0176, 0.4482], ["H", "16b", 0.076, 0.1639, 0.7522], ["H", "16b", 0.088, 0.1364, 0.8802], ["Se", "16b", 0.0102, 0.0618, 0.062], ["O", "8a", 0, 0, 0.5246], ["O", "16b", 0.0607, 0.3951, 0.5603], ["O", "16b", 0.1038, 0.0536, 0.2704], ["O", "16b", 0.1151, 0.2178, 0.2914], ["O", "16b", 0.115, 0.3973, 0.0424], ["O", "16b", 0.1155, 0.3064, 0.1294]]}}, "notes_on_the_results": {"notes": ["DFT reaches this structure both by itself and after a learned potential has taken the relaxation's first steps. No distortion of lower symmetry was looked for, except any that an order of spins or orbitals brings, so the crystal may be unstable against one.", "Through its 5 O, Na1 shares edges with 2 Na, and corners with 3 Na (Na–O–Na 97 to 99°) and 4 Se. Through its 7 O, Na2 shares edges with 4 Na and 1 Se, and corners with 3 Se. Through its 4 O, Se shares an edge with 1 Na, and corners with 7 Na.", "The relaxed crystal is itself among the listed phases, one from the Materials Project, and the Materials Project or the COD lists a sample in its space group.", "No moments survive from a start with parallel spins.", "The band gap is direct, at Γ. The valence bands are as high at a point near k = (0.5, 0.5, 0.23), to within 0.01 eV. Here k is in the reciprocal axes of the conventional cell."]}, "run_times": {"relaxation_and_ground_state": ["The learned potential PET-MAD, first guess at the structure, which DFT may not use (46 atoms): 21 s on 4 vCPUs (AMD EPYC).", "r²SCAN single point, 3 runs (46 atoms): from 15 s (25 k-points, spin-polarised) to 21 s (96 k-points) on 16 vCPUs (AMD EPYC), summing to 55 s.", "r²SCAN relaxation, 2 runs (46 atoms): 18 s (15 k-points, 7 steps) and 20 s (25 k-points, 6 steps) on 16 vCPUs (AMD EPYC).", "r²SCAN single point with band energies, 2 runs (46 atoms, 25 k-points): 20 s (bands at 33 k-points) and 24 s (bands at 26 k-points) on 16 vCPUs (AMD EPYC).", "Together these used 38 vCPU-minutes."]}}